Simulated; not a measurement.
{"material": "AlN with Lu on 33.3% of the cation sites, as a (0001) film at -2% biaxial strain", "series": ["AlN with 16 X on cation sites, in a cell of 48 formula units, as a film at -2% strain: the element X changes", "AlN with n Lu on cation sites, in a cell of 48 formula units, as a film at -2% strain: the number n changes", "AlN with 16 Lu on cation sites, in a cell of 48 formula units, as a film: the strain changes"], "method": "Plane-wave PAW DFT in our DFT code, with static nuclei, in a neutral periodic cell of 48 formula units, Al32Lu16N48. Structures were searched with the learned potential PET-MAD, which also proposed the steps, and relaxed on r²SCAN+rVV10's forces at the k-point (¼, ¼, ¼). Values in r²SCAN, PBEsol and LDA are each relaxed again in that functional, on its own lattice, and HSE06's are single points on the r²SCAN+rVV10 structures. Energies, gaps and charges are taken on four k-points that include Γ, after a search for lower electronic states, which also tries spin in the main method, and in the others if the gap is narrow. A gap is between the last filled and the first empty level there, a defect's included. The smooth cutoff is centred at 570 eV, or 510 eV in HSE06. The film is a bulk cell with no surfaces, whose plane is held at this strain from the same composition's stress-free wurtzite phase (positive is tensile). Its height is free. The cations are in one fixed quasi-random arrangement. VASP 6.6.1 repeated the r²SCAN+rVV10 points at (¼, ¼, ¼) and 600 eV. Coordinations are Hoppe's effective ones, with their weighted bond lengths. The layered structure is the wurtzite's own cell, relaxed with each column's mean buckling held at zero, so it needn't be a minimum. Two cells' levels are lined up by the mean electrostatic potential at their N atoms. There is no vibrational, surface or interface energy.", "known_errors": ["The checks against measurements give mean differences, for r²SCAN+rVV10 unless another method is named. Our marks were set beforehand. A value's is in brackets, and changes between compositions or stresses have to be within 50% of their size, with 80% going the right way.", "The lattice constant a, against AlScN and GaScN films: 0.8% off on 13 values (mark 1%); the changes are 31% off; 9 of 9 go the right way. This met our marks.", "The ratio c/a, against AlScN, AlBN, GaScN and ZnMgO films: 0.9% off on 20 values (mark 1.5%); the changes are 33% off; 12 of 12 go the right way. This met our marks.", "The HSE06 gap, against AlScN, AlBN, AlYN and ZnMgO films: 12% off on 13 values (mark 10%); the changes are 39% off; 7 of 8 go the right way. This missed our marks.", "The dopant's share past which rock salt is lower than wurtzite, against where it first appears in films: 33% off on 4 values (mark 25%). This missed our marks. It's 49% against 35 to 40% in AlScN, 37% against 58% in ZnMgO, and 19% against 30% in AlCrN.", "Other dopants weren't checked, nor the effects of vacancies or strain.", "VASP's r²SCAN+rVV10 differs by 1% on 7 energies (of 339 meV per formula unit on average).", "In undoped crystals, on 33 energies (of 350 meV per formula unit on average), the differences from the RPA are 3% for r²SCAN+rVV10, 5% for r²SCAN, 9% for PBEsol, 6% for LDA and 4% for HSE06.", "A doped cell's stress-free phases are searched twice, the second time harder. So a lower form may remain.", "Another quasi-random arrangement of the dopants changed 36 energies between phases by 5% on average, and 27 meV per formula unit at most."], "energy_over_the_wurtzite_phase_meV_per_formula_unit": {"layered hexagonal (held flat)": {"r²SCAN+rVV10": 458.1, "r²SCAN": 458.8, "PBEsol": 420.8, "LDA": 431.2, "HSE06": 466.9, "r²SCAN+rVV10 in VASP": 471.1, "methods_agree_on_the_sign": "yes"}}, "lowest_of_these": {"r²SCAN+rVV10": "wurtzite", "r²SCAN": "wurtzite", "PBEsol": "wurtzite", "LDA": "wurtzite", "HSE06": "wurtzite", "r²SCAN+rVV10 in VASP": "wurtzite"}, "changes": {"from": "AlN with Lu on 33.3% of the cation sites, as a (0001) film at 0% biaxial strain", "the layered hexagonal (held flat) phase's energy over the wurtzite phase's, in meV per formula unit": {"r²SCAN+rVV10": 140.3, "r²SCAN": 134.4, "PBEsol": 140.8, "LDA": 147.9, "HSE06": 134.4, "methods_agree_on_the_sign": "yes"}, "the wurtzite phase's gap, in eV": {"r²SCAN+rVV10": 0.11, "r²SCAN": 0.12, "PBEsol": 0.11, "LDA": 0.15, "HSE06": 0.12, "methods_agree_on_the_sign": "yes"}, "the wurtzite phase's last filled and first empty levels, in eV": {"HSE06": [-0.06, 0.06]}}, "phases": {"wurtzite": {"search": "PET-MAD relaxed 17 starts, of which 17 kept this phase, and r²SCAN+rVV10 refined 1.", "r²SCAN+rVV10": {"a_A": 3.245, "c_A": 5.221, "c_over_a": 1.609, "mean_u": 0.3829, "least_and_most_buckling_of_a_column_A": [0.37, 0.76], "volume_per_cation_site_A3": 23.81, "by_element": {"Al": {"coordination": 4.0, "bond_A": 1.903, "bader_charge_e": 2.49}, "Lu": {"coordination": 4.0, "bond_A": 2.149, "bader_charge_e": 1.91}, "N": {"coordination": 3.6, "bond_A": 1.947, "bader_charge_e": -2.3}}, "mean_stress_in_the_plane_GPa": -5.9}, "r²SCAN": {"a_A": 3.249, "c_A": 5.232}, "PBEsol": {"a_A": 3.251, "c_A": 5.217}, "LDA": {"a_A": 3.224, "c_A": 5.17}, "gap_eV": {"r²SCAN+rVV10": 3.65, "r²SCAN": 3.68, "PBEsol": 3.11, "LDA": 3.25, "HSE06": 4.41}}, "layered hexagonal (held flat)": {"r²SCAN+rVV10": {"a_A": 3.245, "c_A": 4.893, "c_over_a": 1.508, "mean_u": 0.5, "least_and_most_buckling_of_a_column_A": [0.0, 0.0], "volume_per_cation_site_A3": 22.31, "by_element": {"Al": {"coordination": 3.3, "bond_A": 1.812, "bader_charge_e": 2.5}, "Lu": {"coordination": 4.1, "bond_A": 2.107, "bader_charge_e": 1.9}, "N": {"coordination": 2.9, "bond_A": 1.854, "bader_charge_e": -2.3}}, "mean_stress_in_the_plane_GPa": -32.6}, "r²SCAN": {"a_A": 3.249, "c_A": 4.953}, "PBEsol": {"a_A": 3.251, "c_A": 4.83}, "LDA": {"a_A": 3.224, "c_A": 4.736}, "gap_eV": {"r²SCAN+rVV10": 2.18, "r²SCAN": 2.33, "PBEsol": 1.59, "LDA": 1.42, "HSE06": 2.94}, "last_filled_and_first_empty_levels'_shifts_from_the_wurtzite_phase_eV": {"HSE06": [1.02, -0.45]}}}, "r²SCAN+rVV10_structure_of_the_wurtzite_phase": {"cell_A": [[9.735, 0.0, 0.0], [0.0, 11.241, 0.0], [0.0, 0.0, 10.441]], "fractional_positions": {"Al": "0.9987 0.0130 0.9959; 0.1665 0.2429 0.9988; 0.9969 0.1583 0.2465; 0.9925 0.0103 0.5026; 0.1499 0.2549 0.5018; 0.9933 0.1701 0.7494; 0.1606 0.4125 0.7506; 0.9913 0.6734 0.2638; 0.1554 0.9281 0.2604; 0.9886 0.4961 0.5135; 0.9916 0.6688 0.7431; 0.1569 0.9208 0.7494; 0.3322 0.1696 0.2628; 0.5085 0.4071 0.2574; 0.5142 0.2496 0.4920; 0.3364 0.4931 0.0083; 0.5023 0.7461 0.9947; 0.5145 0.9219 0.2610; 0.5169 0.7508 0.5063; 0.5085 0.9106 0.7407; 0.8313 0.2456 0.9910; 0.6738 0.1595 0.2615; 0.6785 0.9972 0.5015; 0.8334 0.2483 0.5060; 0.6753 0.1617 0.7397; 0.8308 0.4125 0.7455; 0.6569 0.4985 0.9943; 0.8404 0.9218 0.2602; 0.6793 0.5016 0.5078; 0.8303 0.7517 0.5079; 0.6736 0.6688 0.7442; 0.8402 0.9223 0.7421", "Lu": "0.1573 0.4081 0.2437; 0.9931 0.4924 0.9817; 0.1484 0.7575 0.0096; 0.1586 0.7554 0.4928; 0.3357 0.9932 0.0122; 0.5064 0.2537 0.0116; 0.3411 0.0026 0.4832; 0.3290 0.1627 0.7385; 0.5086 0.4142 0.7440; 0.3412 0.6728 0.2359; 0.3353 0.4932 0.4904; 0.3340 0.6724 0.7595; 0.6700 0.9989 0.9975; 0.8291 0.4104 0.2530; 0.8241 0.7555 0.9925; 0.6686 0.6696 0.2533", "N": "0.9979 0.0011 0.1850; 0.1650 0.2242 0.1828; 0.9922 0.1696 0.4346; 0.1386 0.4135 0.4475; 0.9996 0.0094 0.6858; 0.1423 0.2570 0.6836; 0.9994 0.1746 0.9356; 0.1846 0.4034 0.9414; 0.9926 0.5232 0.1851; 0.1489 0.7641 0.2230; 0.9760 0.6540 0.4462; 0.1439 0.9367 0.4361; 0.9968 0.4993 0.7027; 0.1468 0.7594 0.7019; 0.9910 0.6662 0.9188; 0.1510 0.9330 0.9311; 0.3384 0.0009 0.2318; 0.5058 0.2406 0.2206; 0.3285 0.1962 0.4467; 0.5307 0.4111 0.4403; 0.3331 0.9757 0.6924; 0.5196 0.2358 0.6724; 0.3271 0.1688 0.9441; 0.4945 0.4288 0.9455; 0.3492 0.4816 0.1961; 0.5113 0.7789 0.1708; 0.3563 0.6789 0.4446; 0.5309 0.9061 0.4393; 0.3160 0.4930 0.6935; 0.5207 0.7527 0.6843; 0.3356 0.6595 0.9763; 0.5019 0.8966 0.9195; 0.6748 0.0015 0.2089; 0.8329 0.2303 0.1777; 0.6761 0.1613 0.4439; 0.8328 0.4113 0.4618; 0.6727 0.9981 0.6871; 0.8338 0.2486 0.6884; 0.6774 0.1711 0.9199; 0.8055 0.4041 0.9307; 0.6511 0.4913 0.1762; 0.8475 0.7652 0.2000; 0.6736 0.6640 0.4585; 0.8400 0.9166 0.4467; 0.6879 0.5107 0.6863; 0.8337 0.7567 0.6928; 0.6486 0.6553 0.9285; 0.8525 0.9313 0.9219"}}, "run_times": ["one phase's search with PET-MAD, and its r²SCAN+rVV10 relaxations in our DFT code (96 atoms): 219 s on 4 vCPUs (AMD EPYC).", "one phase's search with PET-MAD, and its r²SCAN+rVV10 relaxations in our DFT code (96 atoms): 222 s on 8 vCPUs (Intel Xeon).", "one phase's r²SCAN+rVV10 relaxations in our DFT code as a clamped film, with starts and steps from PET-MAD (96 atoms): 96 s on 8 vCPUs (AMD EPYC).", "one route's r²SCAN+rVV10 relaxations and elastic bands in our DFT code, with starts and steps from PET-MAD (96 atoms): 948 s on 8 vCPUs (AMD EPYC).", "r²SCAN+rVV10 single points in our DFT code, with a search for lower electronic states and Bader charges (96 atoms): 472 s on 8 vCPUs (AMD EPYC).", "the phases, bands and saddle relaxed again in r²SCAN, in our DFT code, with steps from PET-MAD (96 atoms): 746 s on 8 vCPUs (Intel Xeon).", "r²SCAN single points in our DFT code, with a search for lower electronic states (96 atoms): 184 s on 8 vCPUs (Intel Xeon).", "the phases, bands and saddle relaxed again in PBEsol, in our DFT code, with steps from PET-MAD (96 atoms): 673 s on 8 vCPUs (Intel Xeon).", "PBEsol single points in our DFT code, with a search for lower electronic states (96 atoms): 119 s on 8 vCPUs (Intel Xeon).", "the phases, bands and saddle relaxed again in LDA, in our DFT code, with steps from PET-MAD (96 atoms): 775 s on 8 vCPUs (AMD EPYC).", "LDA single points in our DFT code, with a search for lower electronic states (96 atoms): 113 s on 8 vCPUs (Intel Xeon).", "HSE06 single points in our DFT code, with a search for lower electronic states (96 atoms): 31 s on one H100."]}